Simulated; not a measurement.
{"step": "Si–Si + a free H atom → Si• + H–Si, or a bridge of H", "site": "a vacancy of O", "place": "6.0 Å into the amorphous SiO₂ from interface 1, monoclinic HfO₂(001) under amorphous SiO₂", "stack": "monoclinic HfO₂(001) on amorphous SiO₂", "series": ["the reactions of one O vacancy (at O257, a vacancy of O) in a stack of monoclinic HfO₂(001) on amorphous SiO₂, by the reagent", "the step Si–Si + a free H atom → Si• + H–Si, or a bridge of H, at the O vacancy of amorphous SiO₂ in a stack of monoclinic HfO₂(001) on amorphous SiO₂, by its depth at interface 1, monoclinic HfO₂(001) under amorphous SiO₂"], "model": "The clean cell has 267 atoms and is 11.5 × 11.6 Å in the plane. It repeats 13 Å of monoclinic HfO₂ and 14 Å of amorphous SiO₂, with no vacuum. The periodic stack has 13 Å of monoclinic HfO₂(001), at its own lattice, and 14 Å of amorphous SiO₂, with two abrupt interfaces and no hydrogen. The glass was melted and quenched between the crystal's faces, with springs to keep the crystal whole, on the learned potential NEP89, and then annealed on the learned potential PET-MAD, while a restraint kept the layers from polarising along the normal. This one was chosen from 8 that r²SCAN relaxed, by their energies, gaps, built-in fields and odd coordinations. r²SCAN aged it by keeping whichever of 377 local disturbances lowered it, and relaxed its atoms and its period. It is one model of many possible local structures.", "method": "Plane-wave PAW DFT in our DFT code, with waves that fade out about a cutoff of 510 eV and end at 561, the one k-point (¼, ¼, ¼) and 0.01 eV of Gaussian smearing. A model of springs sketched routes for this step, with its possible partners and the sides from which they meet. A learned potential followed those, and proposed 2 routes. The meta-GGA r²SCAN took a single point at each one's top, and relaxed the ends of the lowest 1, with all atoms free in a fixed lattice. It ran a climbing-image nudged elastic band of five inner images on 1 of them. The screened hybrid HSE06 then relaxed that route's ends and band again. The values in the double range-separated hybrid HISS and the long-range corrected hybrid LC-ωPBE are single points on HSE06's structures. The values in r²SCAN+rVV10 and the GGA RPBE are single points on r²SCAN's structures. The periodic images of each stage's fitted dipole are removed by this study's own model of layered dielectrics. Every functional's start, top and end were solved with a search for lower electronic states. This is one step at one site of one model, and another mechanism can be lower. The energies have no vibrations, tunnelling or temperature.", "known_errors": "Against 10 measured activation energies of H₂'s reaction with dangling bonds and of the H's loss, with zero-point terms, HSE06 was 0.35 eV off on average (16% of their size). That missed our marks, but beat predicting no change between like cases. The others' mean misses were: HISS 0.36 eV (17%), r²SCAN 0.39 eV (18%). At the Si and Ge of a channel, its barriers counted from H₂ in the gas were on average 0.33 eV too low (21%), and its energies to free an H atom 0.48 eV too high (18%). Some of the measured barriers count from H₂ dissolved in the oxide, which could move that first error by 0.1 eV (6%) either way. Those are all in Si, SiGe, SiC or SiO₂, and no other material's, passivant's or step's energy was checked. In 162 cases drawn at random, a wider search from another seed found a top over 0.1 eV lower in r²SCAN for 11, by up to 1.05 eV (65% of its barrier). In 124 cases, VASP's r²SCAN barrier on the same structures differed by 0.01 eV on average (0.9%). A site alone was relaxed once from the clean stack's structure, with no search for lower forms. ", "conventions": "The reaction energy is the end's less the start's. Each is this route's own local minimum, with the reactants or the products side by side, and their lowest form can lie well under it. Atoms keep their numbers in the clean stack, but for added ones and the site's own H, which follow those, and z runs across the layers. Each near atom is given in one periodic image, so a bond may cross the cell's edge. An IAO charge is an atom's charge in our DFT code's intrinsic atomic orbitals.", "bonds_in_HSE06": {"broken": ["Si165–Si176"], "formed": ["Si165–H268"]}, "barrier_eV": {"HSE06": 0.09, "HISS": 0.08, "LC-ωPBE": 0.09, "r²SCAN": 0.04, "r²SCAN+rVV10": 0.04, "RPBE": 0.14}, "reverse_barrier_eV": {"HSE06": 0.68, "HISS": 0.65, "LC-ωPBE": 0.66, "r²SCAN": 0.75, "r²SCAN+rVV10": 0.74, "RPBE": 0.92}, "reaction_energy_eV": {"HSE06": -0.6, "HISS": -0.57, "LC-ωPBE": -0.57, "r²SCAN": -0.71, "r²SCAN+rVV10": -0.69, "RPBE": -0.78}, "eV over the neutral site alone and a free H atom": {"start": {"HSE06": 0.05, "HISS": 0.04, "LC-ωPBE": 0.06, "r²SCAN": -0.06, "r²SCAN+rVV10": -0.14, "RPBE": 0.14}, "top": {"HSE06": 0.14, "HISS": 0.12, "LC-ωPBE": 0.15, "r²SCAN": -0.02, "r²SCAN+rVV10": -0.09, "RPBE": 0.28}, "end": {"HSE06": -0.55, "HISS": -0.54, "LC-ωPBE": -0.51, "r²SCAN": -0.77, "r²SCAN+rVV10": -0.83, "RPBE": -0.64}}, "agreement_of_the_functionals": {"spread_of_the_barrier": "0.10 eV, or 111% of HSE06's barrier", "all_give_the_reaction_energy_one_sign": true}, "paths": {"HSE06": {"distance_along_it_angstrom": [0.0, 2.28, 3.73, 5.07, 6.84, 8.07, 9.68], "uncorrected_energy_eV": [0.0, 0.09, -0.41, -0.26, -0.53, -0.41, -0.6], "lengths_angstrom": {"Si165–Si176": [2.32, 2.33, 2.6, 2.42, 2.89, 3.09, 2.93], "Si165–H268": [4.74, 2.68, 1.51, 2.16, 2.5, 2.05, 1.47]}}, "r²SCAN": {"distance_along_it_angstrom": [0.0, 1.98, 3.37, 4.68, 6.38, 7.52, 8.97], "uncorrected_energy_eV": [0.0, 0.04, -0.42, -0.42, -0.65, -0.49, -0.71], "lengths_angstrom": {"Si165–Si176": [2.33, 2.33, 2.51, 2.51, 2.98, 3.1, 2.96], "Si165–H268": [4.64, 2.81, 1.55, 2.27, 2.52, 1.95, 1.47]}}}, "hydrogen's_vibrations_in_r²SCAN": {"moving_atoms_with_all_others_held": ["H268"], "harmonic_modes_per_cm": {"start": [104, 191, 287], "top": ["197i", 306, 445], "end": [749, 896, 2231]}, "zero_point_energy_to_add_eV": {"barrier": {"H": 0.01, "D": 0.007}, "reverse_barrier": {"H": -0.194, "D": -0.137}, "reaction_energy": {"H": 0.204, "D": 0.144}}}, "rates": {"about": "Estimates as (kT/h) exp(−barrier/kT), with any zero-point term above, and with no entropy or tunnelling. They are for atoms that already lie as at that end, so the supply of a reactant isn't in them. A barrier under 0.15 eV has none, nor has a path with no top between its ends, or an end that is held or that lies over a dip. The isotope ratio is from the harmonic partition functions of the modes above. An error of 0.1 eV is a factor of 18 at 125 °C, and of 6 at 400 °C.", "forward at 125 °C": {"log10_per_second": {"RPBE": 11.0}, "rate_over_that_with_D_for_every_moving_H": 1.4}, "forward at 400 °C": {"log10_per_second": {"RPBE": 12.0}, "rate_over_that_with_D_for_every_moving_H": 1.4}, "reverse at 125 °C": {"log10_per_second": {"HSE06": 6.8, "HISS": 7.1, "LC-ωPBE": 7.0, "r²SCAN": 5.9, "r²SCAN+rVV10": 6.0, "RPBE": 3.7}, "spread_in_decades": 3.4, "rate_over_that_with_D_for_every_moving_H": 4.2}, "reverse at 400 °C": {"log10_per_second": {"HSE06": 9.5, "HISS": 9.7, "LC-ωPBE": 9.7, "r²SCAN": 9.0, "r²SCAN+rVV10": 9.1, "RPBE": 7.7}, "spread_in_decades": 2.0, "rate_over_that_with_D_for_every_moving_H": 2.3}}, "electrons_in_HSE06": {"gap of monoclinic HfO₂, eV": 5.68, "start": {"iao_charges": {"H268": 0.01, "Si176": 1.37, "Si165": 1.4}, "hirshfeld_spins": {"H268": 0.85}, "localised orbitals over the valence edge of monoclinic HfO₂": [{"eV": 0.58, "spin": "down", "filling": 1.0, "largest_shares": {"Si176": 0.24, "Si165": 0.23, "O221": 0.1, "O201": 0.09}}, {"eV": 0.58, "spin": "up", "filling": 1.0, "largest_shares": {"Si176": 0.24, "Si165": 0.23, "O221": 0.1, "O201": 0.09}}]}, "top": {"iao_charges": {"H268": 0.01, "Si176": 1.37, "Si165": 1.39}, "hirshfeld_spins": {"H268": 0.75}, "localised orbitals over the valence edge of monoclinic HfO₂": [{"eV": 0.58, "spin": "down", "filling": 1.0, "largest_shares": {"Si176": 0.23, "Si165": 0.22, "O221": 0.1, "O222": 0.09}}, {"eV": 0.89, "spin": "up", "filling": 1.0, "largest_shares": {"H268": 0.29, "Si176": 0.18, "Si165": 0.17, "O221": 0.08}}, {"eV": 6.06, "spin": "down", "filling": 0.0, "largest_shares": {"H268": 0.42}}]}, "end": {"iao_charges": {"H268": -0.18, "Si176": 1.4, "Si165": 1.52}, "hirshfeld_spins": {"Si176": 0.53, "Si165": 0.1, "O201": 0.08}, "localised orbitals over the valence edge of monoclinic HfO₂": [{"eV": 2.73, "spin": "up", "filling": 1.0, "largest_shares": {"Si176": 0.47, "H268": 0.13, "O201": 0.1}}, {"eV": 5.83, "spin": "down", "filling": 0.0, "largest_shares": {"Si176": 0.45, "H268": 0.13, "O201": 0.09}}]}}, "ends_in_HSE06": {"start": [{"atom": "H268", "bonds_angstrom": {}}, {"atom": "Si176", "bonds_angstrom": {"O210": 1.622, "O201": 1.637, "O222": 1.638, "Si165": 2.324}, "bond_angles_degrees": [94.8, 106.9, 106.9, 110.2, 113.0, 124.6]}, {"atom": "Si165", "bonds_angstrom": {"O246": 1.616, "O231": 1.63, "O221": 1.648, "Si176": 2.324}, "bond_angles_degrees": [93.0, 109.5, 109.6, 109.6, 111.6, 122.4]}], "end": [{"atom": "H268", "bonds_angstrom": {"Si165": 1.472}}, {"atom": "Si176", "bonds_angstrom": {"O210": 1.605, "O201": 1.626, "O222": 1.648}, "bond_angles_degrees": [108.1, 110.0, 112.3]}, {"atom": "Si165", "bonds_angstrom": {"H268": 1.472, "O246": 1.631, "O221": 1.635, "O231": 1.636}, "bond_angles_degrees": [101.4, 107.7, 110.2, 111.1, 111.6, 114.4]}]}, "near_atoms_in_HSE06_angstrom": {"start": {"H268": [-1.48, -0.66, 1.58], "O198": [1.39, -0.14, 1.99], "O246": [-0.92, 1.64, -1.51], "O225": [0.25, -2.52, -0.35], "Si165": [0.65, 1.87, -1.81], "O192": [-0.26, -1.43, -2.61], "Si176": [2.22, 2.12, -0.12], "Si156": [1.2, 1.39, 2.5], "O222": [1.47, 2.44, 1.3], "O231": [1.17, 0.75, -2.88], "O250": [-3.13, 0.95, -0.2], "Si175": [-2.44, 2.06, -1.16], "O132": [-0.26, 1.52, 3.12], "O210": [3.41, 1.06, 0.2], "Si186": [0.92, -0.73, -3.45], "O221": [0.89, 3.4, -2.37], "O254": [-2.42, 3.47, -0.4], "O190": [-2.57, -3.27, 1.21], "Si162": [-3.37, -2.79, -0.13], "O206": [-4.18, -1.41, 0.0], "O201": [2.93, 3.43, -0.78], "Si154": [4.44, 0.75, 1.41], "O262": [-2.01, 0.31, 4.42], "Si167": [2.39, 4.02, -2.21], "O150": [4.44, 2.0, 2.48], "O199": [3.14, 3.5, -3.52], "O194": [-1.45, 3.11, -4.96], "O256": [5.5, 2.69, -3.02]}, "top, those over 0.1 Å from the start": {"H268": [0.0, 0.0, 0.0]}, "end, those over 0.1 Å from the start": {"H268": [0.15, 1.44, -0.47], "O198": [1.52, -0.12, 1.92], "O246": [-1.39, 1.92, -2.25], "Si165": [0.19, 1.87, -1.88], "Si176": [2.54, 2.07, -0.13], "Si156": [1.33, 1.4, 2.44], "O222": [1.71, 2.43, 1.25], "O231": [1.0, 0.78, -2.81], "O250": [-3.06, 0.82, -0.44], "Si175": [-2.7, 2.13, -1.32], "O132": [-0.15, 1.54, 3.03], "O210": [3.77, 1.12, 0.27], "O221": [0.81, 3.37, -2.11], "O254": [-2.45, 3.38, -0.34], "O201": [3.09, 3.4, -0.89], "Si154": [4.68, 0.71, 1.53], "O262": [-1.98, 0.43, 4.35], "O150": [4.64, 1.92, 2.63], "O199": [2.87, 3.58, -3.65], "O256": [4.97, 2.33, -3.05]}}, "run_times": ["r²SCAN relaxation in our DFT code (267 atoms): 128 s on 16 vCPUs (AMD EPYC).", "r²SCAN single point with a search for lower states in our DFT code, 5 runs (266 to 267 atoms): 174 to 614 s each on 32 vCPUs (AMD EPYC, AMD EPYC 9755, Intel Xeon).", "sketches of the reaction's routes from a model of springs: 3 s on 2 vCPUs (AMD EPYC).", "searches for saddles and their ends with a learned potential, and not DFT (267 atoms): 45 s on one shared H100.", "r²SCAN single point in our DFT code, 2 runs (267 atoms): 370 to 417 s each on 16 vCPUs (AMD EPYC 9755).", "r²SCAN relaxation of a reaction's end in our DFT code, 3 runs (266 to 267 atoms): 382 to 1,131 s each on 16 vCPUs (AMD EPYC 9755, Intel Xeon).", "r²SCAN elastic band in our DFT code (267 atoms): 3,088 s on 32 vCPUs (Intel Xeon).", "HSE06 relaxation in our DFT code (267 atoms): 445 s on 32 vCPUs (AMD EPYC).", "HSE06 single point with a search for lower states in our DFT code (267 atoms): 61 s on one H200.", "HSE06 relaxation of a reaction's end in our DFT code, 2 runs (267 atoms): 842 to 970 s each on 32 vCPUs (AMD EPYC).", "HSE06 elastic band in our DFT code (267 atoms): 486 s on one H100.", "HSE06 single point with a search for lower states in our DFT code, 4 runs (266 to 267 atoms): 58 to 75 s each on one H100.", "HSE06 relaxation of a reaction's end in our DFT code (266 atoms): 21 s on one H100.", "HISS single point with a search for lower states in our DFT code, 4 runs (266 to 267 atoms): 70 to 81 s each on one H100.", "HISS single point with a search for lower states in our DFT code (267 atoms): 89 s on one H200.", "RPBE single point with a search for lower states in our DFT code, 5 runs (266 to 267 atoms): 93 to 412 s each on 32 vCPUs (AMD EPYC, AMD EPYC 9755).", "r²SCAN+rVV10 single point with a search for lower states in our DFT code, 5 runs (266 to 267 atoms): 155 to 429 s each on 32 vCPUs (AMD EPYC 9755, Intel Xeon).", "LC-ωPBE single point with a search for lower states in our DFT code, 4 runs (266 to 267 atoms): 96 to 156 s each on one H100.", "LC-ωPBE single point with a search for lower states in our DFT code (267 atoms): 4,262 s on 32 vCPUs (AMD EPYC).", "r²SCAN displacements of hydrogen in our DFT code, 3 runs (267 atoms): 754 to 939 s each on 16 vCPUs (AMD EPYC, Intel Xeon)."]}